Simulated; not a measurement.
{"formula": "CaAu4Ga2", "space_group": "I4/mmm", "property": "plasma frequency and Fermi velocity", "method": {"name": "r²SCAN", "program": "The DFT code and BoltzTraP2 26.3.1", "known_error": "In our tests on 28 metals, its plasma frequencies missed the measured ones by 13% in the median and were mostly too high, most of all in the magnets Fe and FeSn, at 1.7 and 2.6 times the measured."}, "notes": ["BoltzTraP2 interpolated the bands from 1719 irreducible k-points. The sums over the Fermi surface are at 300 K, without spin–orbit coupling. The plasma frequency is Drude's, unscreened. All electrons are taken to have one mean free path λ, which isn't calculated. Correlations that make electrons heavier are left out."], "structure": {"cell": {"a": 6.971, "c": 5.37}, "sites": [["Ca", "2a", 0, 0, 0], ["Au", "8h", 0.2997, 0.2997, 0], ["Ga", "4d", 0, 0.5, 0.25]], "relaxed_in": "r²SCAN", "starting_structure": "a calculated one from the Alexandria database"}, "values": {"plasma_frequency_eV": 5.72, "rms_fermi_velocity_1e5_m_per_s": 8.66, "resistivity_times_mean_free_path_1e-16_ohm_m2": 13.8, "lowest_plasma_frequency_eV": 5.15, "highest_plasma_frequency_eV": 5.99, "resistivity_times_mean_free_path_along_best_axis_1e-16_ohm_m2": 12.4, "resistivity_times_mean_free_path_along_worst_axis_1e-16_ohm_m2": 17.9}, "ground_state": {"method": "r²SCAN", "program": "dft", "energy_above_hull_meV_per_atom": 68, "magnetic_order": "none"}, "notes_on_the_results": {"notes": ["The plasma frequency is 5.99 eV in the ab plane and 5.15 along c, with a root mean square of 5.72. On their own k-mesh, these sums have 0.31 states per eV and atom at the Fermi level.", "The resistivity times λ is 12.4 × 10⁻¹⁶ Ω m² in the ab plane and 17.9 along c, with a harmonic mean of 13.8.", "The remaining notes are on the crystal's structure and ground state.", "The crystal's relaxation began in space group Immm with 7 atoms in the primitive cell, and ended within 0.03 Å of the higher symmetry of space group I4/mmm."]}, "run_times": {"this_property": ["r²SCAN single point with band energies (7 atoms, 320 k-points, bands at 115 k-points): 25 s on 4 vCPUs (Intel Xeon).", "r²SCAN single point with band energies, 7 runs (7 atoms, 320 k-points): from 8 s (bands at 320 k-points) to 28 s (bands at 860 k-points) on 16 vCPUs, summing to 2.3 min.", "BoltzTraP2, band interpolation and Boltzmann transport, 4 runs (7 atoms, 5 bands): from 11 s (115 irreducible k-points) to 28 s (1,719 irreducible k-points) on 4 vCPUs (AMD EPYC), summing to 67 s.", "Together these used 42 vCPU-minutes."]}}